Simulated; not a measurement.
{"formula": "RuSi", "space_group": "P2_13", "property": "pair of antisites", "of": {"defect": "Ru and Si on each other's sites", "charge": 0}, "method": {"name": "r²SCAN supercell, relaxed in a fixed cell", "program": "dft", "known_error": "It wasn't checked against measurement; in seven tests a larger cell changed it by up to 0.34 eV, and may change it by more where the two atoms aren't neighbours or leave their sites."}, "notes": ["Two nearby atoms of unlike elements, from among Ru and Si, were exchanged in a supercell of 72 atoms that repeats every 10.5 Å, and all atoms were relaxed in the fixed cell.", "Only the neutral defect was calculated, though in a crystal with a gap a charged one may cost less.", "The remaining notes are on the crystal's structure and ground state.", "In an intermetallic compound, boride, carbide or silicide of a transition metal, the gap in r²SCAN can be too wide as well as too narrow."], "values": {"energy_to_exchange_two_nearby_atoms_eV": 2.69}, "structure": {"cell": {"a": 4.705}, "sites": [["Ru", "4a", 0.1205, 0.1205, 0.1205], ["Si", "4a", 0.4123, 0.4123, 0.4123]], "relaxed_in": "r²SCAN", "starting_structure": "a calculated one from the Materials Project"}, "ground_state": {"method": "r²SCAN", "program": "dft", "energy_above_hull_meV_per_atom": 0, "magnetic_order": "none"}, "notes_on_the_results": {"notes": ["The cheapest pair is Ru–Si (2.38 Å), whose exchange takes 2.69 eV.", "The mean distance to the atoms that were nearest to each site goes from 2.40 to 2.54 Å with Si on Ru's site and from 2.40 to 2.65 Å with Ru on Si's site. The distances that shorten by 0.4 Å or more, to under 3.6 Å, are 3 Ru–Si from 2.92 to 2.48 Å.", "The crystal's gap in r²SCAN is 0.30 eV, and the swap leaves no level deep in it, and no free electrons or holes.", "A learned potential (PET-OMat) gave DFT its first guess, and found no other low minimum by pushing the atoms around this pair, leaving aside any in which it goes back. Further pairs were relaxed only with that potential, which puts Ru–Si (2.41 Å) and Ru–Si (2.70 Å) higher, though it can misrank them."]}, "run_times": {"this_property": ["The learned potential PET-OMat, relaxations of a supercell with an antisite pair (72 atoms, 3 defect positions): 47 s on 16 vCPUs (AMD EPYC).", "r²SCAN relaxation in a fixed cell, 2 runs (72 atoms, 16 k-points): 2.9 min (4 steps) and 7.6 min (6 steps) on 16 vCPUs.", "r²SCAN single point, 4 runs: from 19 s (8 atoms, 450 k-points) to 8.7 min (72 atoms, 50 k-points) on 16 vCPUs, summing to 19 min.", "r²SCAN single point (8 atoms, 144 k-points): 21 s on 4 vCPUs (Intel Xeon).", "Together these used 8.2 vCPU-hours.", "Its runs, timed or not, include those on the perfect crystal."]}}